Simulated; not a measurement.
{"formula": "LiI", "space_group": "Fm-3m", "property": "the optical frequencies, with the atoms that move in each", "method": {"name": "lattice dynamics at Γ, starting from the crystal as relaxed in r²SCAN", "program": "our DFT code", "run_in": "r²SCAN", "as_run": ["Our DFT code calculated the vibrations at Γ by perturbation theory in r²SCAN, for the relaxed crystal."], "in_general": "The harmonic frequencies at the zone centre of the primitive cell are calculated in the ground state's own method and magnetic order, for a metal or an insulator. They leave out the longitudinal shift, anharmonicity and the rest of the zone, so they can't show that a crystal is stable. Against 15 or more crystals' measurements, r²SCAN's and HSE06's highest frequency was typically 2 or 3% off, more if soft. Our DFT code gives the force constants, or VASP the forces on displaced atoms, from which our own scripts take them. The scripts impose the crystal's symmetry and the acoustic sum rule, and find the modes."}, "notes": ["Our DFT code calculated the vibrations at Γ by perturbation theory in r²SCAN, for the relaxed crystal."], "structure": {"cell": {"a": 6.019}, "sites": [["Li", "4a", 0, 0, 0], ["I", "4b", 0.5, 0.5, 0.5]], "relaxed_in": "r²SCAN", "starting_structure": "a measured one from the Crystallography Open Database"}, "values": {"lowest_optical_vibration_at_Γ_in_cm⁻¹": 125, "highest_vibration_at_Γ_without_the_longitudinal_shift_in_cm⁻¹": 125}, "notes_on_the_results": {"notes": ["Optical vibrations at Γ in cm⁻¹: 125 (×3). Its kinetic energy is 95% Li. In a polar crystal these are the transverse frequencies.", "Each element's frequency in cm⁻¹, if one of its atoms moved in every primitive cell, all in step, with the other atoms held, as a root mean square over sites and directions: Li 121 and I 28. The root mean square of all the frequencies at Γ, with the three acoustic ones as zero, is 88 cm⁻¹."]}, "run_times": {"this_calculation": ["Our DFT code, r²SCAN DFPT Γ-point phonons with their ground state (2 atoms, 6×6×6 k-mesh): 4 s on 4 vCPUs (Intel Xeon)."]}}